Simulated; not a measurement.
{"material": "amorphous Hf₅₆Sc₂₅Si₁₁Al₈ oxide", "family": "amorphous high-κ oxides", "design": {"base": "Hf", "second": "Sc", "second_percent": 25, "third": "Al", "third_percent": 8, "fourth": "Si", "fourth_percent": 11, "nitrogen": 0}, "nominal_atomic_percent": {"Al": 2.82, "Hf": 19.75, "O": 64.73, "Sc": 8.82, "Si": 3.88}, "method": "One cell of this glass, which learned potentials quenched from the melt and DFT then relaxed. One cell's values scatter about the glass's. Springs kept the hot anions from pairing. So fast a quench leaves more disorder than a real glass has, and the composition may really crystallise or unmix. VASP then calculated the cells in r²SCAN+rVV10 at one k-point, without spin. A cell counts as relaxed if no force is over 0.15 eV/Å. A learned potential proposes how the ions follow a strain or a field, and directions in which it slides are pinned. That can leave one cell's modulus a fifth too high. The moduli are Voigt's averages, an upper bound. Neighbours are counted within 1.32 times the cation's usual distance to its three nearest anions, and their means are over the cations. The mean bond length averages each kind of bond's median. The formation energy is from the elements' crystals and molecules, whose runs had their own cutoff and k-meshes, with no correction. The electrons' responses are plain r²SCAN's. The spectrum is of independent electrons on a finer mesh, with the empty bands raised by HSE06's shift. Tauc's line is fitted where α is 30,000 to 200,000 per cm, and no gap is given where it ends well below the cells' lowest transitions. The index is at 633 nm, from ε∞ in a finite field, with that spectrum's dispersion.", "check_against_measurements": {"summary": "Against measurements on dense films and bulk glasses of oxides and oxynitrides, this method's mean error, and its root-mean-square error in a change, were: density 1% low and 5% (45 cases); Young's modulus 18% low and 21% (29 cases); index 1% high and 3% (34 cases); dielectric constant κ 3% low and 37% (76 cases); Tauc gap 13% low and 23% (31 cases, and 1 with no value). Over amorphous materials of all sorts, they were 1% high and 2% for 50 bond lengths, and 1% high and 13% for 53 coordination numbers. No formation energy or thermal conductivity was compared.", "properties": {"density": {"bar": "met", "least_change_taken_as_resolved": "12%"}, "Young's modulus": {"bar": "missed, with an error in a change of 21% (23% among films), against a bar of 11% and 64% for predicting no change", "least_change_taken_as_resolved": "26%"}, "refractive index": {"bar": "missed, with an error in a change of 4.1% among films, against a bar of 3.5% and 19% for predicting no change", "least_change_taken_as_resolved": "7%"}, "dielectric constant κ": {"bar": "missed, with an error in a change of 37% (45% among films), against a bar of 15% and 90% for predicting no change", "least_change_taken_as_resolved": "57%"}, "Tauc gap": {"bar": "missed, with an error in a change of 23%, against a bar of 9% and 39% for predicting no change", "least_change_taken_as_resolved": "26%"}, "mean bond length": {"bar": "missed, with an error in a change of 2.7% among films, against a bar of 2% and 22% for predicting no change", "least_change_taken_as_resolved": "4%"}, "mean coordination number": {"bar": "missed, with an error in a change of 13% (15% among films), against a bar of 10% and 69% for predicting no change", "least_change_taken_as_resolved": "17%"}}}, "atoms_in_the_cell": {"Al": 3, "Hf": 20, "O": 66, "Sc": 9, "Si": 4}, "density_g_per_cm3": 7.163, "youngs_modulus_gpa": 130.084, "mean_coordination": 6.056, "mean_bond_length_angstrom": 2.068, "formation_energy_ev_per_atom": -3.598, "bulk_modulus_gpa": 104.026, "shear_modulus_gpa": 50.358, "failures": [], "structure_from_the_learned_potential": {"cubic_cell_side_angstrom": 10.698, "positions_angstrom": {"Al": [[5.949, 2.057, 4.367], [0.743, 10.377, 10.651], [5.997, 9.853, 7.355]], "Hf": [[5.533, 1.93, 9.657], [5.424, 7.891, 4.866], [2.99, 6.334, 7.15], [6.886, 6.661, 7.728], [10.307, 4.117, 1.097], [7.11, 9.739, 10.143], [9.225, 9.515, 6.977], [7.708, 4.317, 9.637], [7.77, 6.941, 1.001], [3.193, 6.354, 2.633], [4.513, 5.437, 10.389], [9.757, 7.592, 9.408], [1.123, 4.06, 8.719], [2.976, 2.972, 2.184], [0.872, 8.414, 4.773], [1.249, 1.468, 6.527], [9.412, 2.785, 4.068], [9.357, 1.562, 8.766], [6.212, 4.308, 2.047], [0.927, 4.922, 4.664]], "O": [[3.346, 1.662, 5.773], [5.929, 6.082, 1.168], [0.599, 8.577, 10.501], [1.044, 2.52, 1.992], [9.052, 2.419, 1.944], [5.152, 0.137, 0.728], [4.662, 2.676, 8.178], [2.422, 10.371, 0.386], [8.843, 7.479, 7.489], [2.465, 4.501, 3.389], [10.294, 0.031, 1.347], [6.412, 8.543, 0.908], [5.831, 5.414, 8.916], [7.938, 6.526, 9.68], [8.09, 4.942, 7.726], [4.191, 8.74, 3.483], [10.061, 6.332, 0.443], [0.729, 2.762, 4.926], [9.477, 4.394, 5.41], [2.124, 10.554, 7.685], [2.605, 7.843, 8.686], [1.267, 5.197, 6.706], [4.915, 6.108, 3.868], [9.685, 9.183, 5.064], [7.106, 6.489, 5.596], [3.772, 4.539, 6.291], [7.217, 4.502, 3.77], [1.405, 6.745, 1.823], [5.853, 0.153, 8.799], [0.919, 9.105, 2.941], [3.148, 0.858, 2.565], [10.543, 2.921, 7.684], [8.841, 7.229, 2.668], [5.1, 2.905, 3.032], [3.535, 6.933, 0.535], [6.454, 8.511, 8.469], [1.613, 10.547, 4.944], [3.662, 2.093, 0.324], [4.937, 6.753, 6.647], [2.353, 2.854, 7.593], [2.224, 8.206, 6.346], [8.677, 10.111, 8.83], [8.055, 0.871, 0.022], [0.247, 8.726, 7.919], [10.191, 4.615, 3.093], [10.055, 0.649, 6.955], [7.381, 2.472, 8.848], [7.774, 10.696, 2.352], [6.881, 8.759, 3.922], [7.406, 10.143, 6.334], [9.594, 3.479, 9.958], [0.266, 0.99, 9.663], [9.89, 0.839, 3.899], [8.095, 4.759, 1.07], [4.793, 9.445, 6.145], [8.771, 8.613, 0.23], [2.12, 6.72, 4.381], [3.997, 4.602, 1.482], [5.473, 2.947, 5.803], [5.507, 0.41, 4.032], [10.394, 6.667, 5.109], [0.165, 5.964, 8.764], [2.959, 5.336, 8.97], [7.688, 1.88, 4.555], [5.988, 3.61, 0.074], [1.333, 4.431, 0.042]], "Sc": [[0.915, 0.508, 3.037], [9.817, 5.636, 6.953], [1.693, 6.678, 10.466], [5.64, 4.932, 5.332], [8.115, 10.487, 4.362], [5.832, 9.732, 2.467], [10.492, 8.013, 1.688], [3.713, 10.571, 4.794], [8.628, 5.962, 4.198]], "Si": [[8.836, 0.852, 1.464], [1.866, 8.99, 7.773], [3.591, 0.569, 0.953], [3.936, 2.924, 6.717]]}}, "structure_relaxed_by_dft": {"cubic_cell_side_angstrom": 10.659, "positions_angstrom": {"Al": [[5.741, 1.857, 4.289], [0.73, 10.398, 10.613], [6.077, 9.766, 7.366]], "Hf": [[5.538, 1.93, 9.658], [5.443, 7.719, 4.815], [2.987, 6.264, 7.104], [6.925, 6.645, 7.687], [10.15, 4.151, 1.16], [7.122, 9.743, 10.139], [9.265, 9.491, 6.958], [7.674, 4.333, 9.624], [7.737, 6.954, 1.0], [3.291, 6.377, 2.629], [4.557, 5.424, 10.364], [9.771, 7.565, 9.384], [1.144, 4.017, 8.824], [2.59, 3.148, 1.753], [0.913, 8.35, 4.727], [1.145, 1.614, 6.517], [9.117, 2.82, 4.08], [9.308, 1.592, 8.75], [6.171, 4.301, 2.146], [0.948, 4.846, 4.609]], "O": [[3.208, 1.722, 5.799], [5.931, 6.088, 1.139], [0.608, 8.586, 10.476], [0.694, 2.591, 1.983], [8.793, 2.481, 1.973], [5.097, 0.259, 0.734], [4.709, 2.691, 8.148], [2.45, 10.337, 0.213], [8.914, 7.446, 7.463], [2.401, 4.425, 3.283], [10.229, 0.12, 1.333], [6.368, 8.553, 0.902], [5.87, 5.405, 8.882], [7.982, 6.492, 9.649], [8.075, 4.93, 7.681], [4.207, 8.248, 3.285], [10.071, 6.32, 0.48], [0.676, 2.722, 4.886], [9.448, 4.355, 5.435], [2.375, 10.516, 7.488], [2.673, 7.82, 8.634], [1.298, 5.153, 6.678], [5.072, 5.787, 3.805], [9.694, 9.127, 5.043], [7.133, 6.497, 5.546], [3.778, 4.498, 6.283], [7.375, 4.346, 3.808], [1.477, 6.784, 1.838], [5.885, 0.162, 8.758], [0.92, 9.129, 2.927], [2.884, 1.128, 2.29], [10.496, 3.005, 7.653], [8.808, 7.254, 2.676], [5.226, 2.76, 2.887], [3.586, 6.955, 0.513], [6.536, 8.463, 8.502], [1.526, 10.51, 4.958], [3.591, 2.162, 0.062], [4.977, 6.605, 6.611], [2.345, 2.859, 7.673], [2.313, 8.208, 6.276], [8.705, 10.108, 8.808], [8.031, 0.919, 0.012], [0.353, 8.787, 7.898], [10.096, 4.68, 3.13], [9.997, 0.713, 6.925], [7.391, 2.501, 8.803], [7.652, 10.652, 2.318], [6.79, 8.753, 3.882], [7.441, 10.052, 6.306], [9.61, 3.515, 9.924], [0.337, 1.06, 9.581], [9.745, 0.892, 3.837], [8.069, 4.794, 1.08], [4.891, 9.215, 6.21], [8.755, 8.6, 0.226], [2.199, 6.622, 4.421], [4.015, 4.629, 1.486], [5.382, 2.813, 5.739], [5.04, 0.263, 4.074], [10.411, 6.622, 5.103], [0.262, 5.947, 8.799], [2.947, 5.315, 8.972], [7.492, 1.704, 4.544], [5.985, 3.628, 0.092], [1.443, 4.304, 0.229]], "Sc": [[0.874, 0.604, 3.096], [9.859, 5.544, 6.956], [1.779, 6.756, 10.44], [5.715, 4.779, 5.401], [8.111, 10.365, 4.314], [5.643, 9.661, 2.453], [10.478, 7.993, 1.693], [3.519, 10.473, 5.385], [8.659, 5.976, 4.198]], "Si": [[8.741, 0.894, 1.503], [1.973, 8.982, 7.724], [3.512, 0.688, 0.817], [3.902, 2.909, 6.743]]}}, "run_times": ["melt and quench on the learned potential PET-MAD-S 1.6 (with VASP's single points, to correct its pressure), 6 runs (102 atoms): 6,053 to 8,223 s each on 4 vCPUs (AMD EPYC).", "r²SCAN+rVV10 relaxation in VASP, 6 runs (102 atoms): 467 to 1,514 s each on 16 vCPUs (AMD EPYC, Intel Xeon).", "r²SCAN response to a field in VASP, 4 runs (102 atoms): 1,597 to 8,018 s each on 16 vCPUs (AMD EPYC, Intel Xeon).", "r²SCAN+rVV10 force constants in VASP, 4 runs (102 atoms): 983 to 1,136 s each on 16 vCPUs (AMD EPYC, Intel Xeon).", "r²SCAN+rVV10 elastic constants in VASP, 5 runs (102 atoms): 1,071 to 1,637 s each on 16 vCPUs (AMD EPYC).", "HSE06 levels in VASP, 4 runs (102 atoms): 271 to 306 s each on 16 vCPUs (AMD EPYC).", "r²SCAN optical spectrum in VASP, 4 runs (102 atoms): 584 to 1,031 s each on 16 vCPUs (AMD EPYC).", "r²SCAN+rVV10 elastic constants in VASP, with no result: 1,623 s on 16 vCPUs (AMD EPYC)."]}